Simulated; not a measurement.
{"formula": "Ca8Bi5Sb", "space_group": "I-4", "property": "Bader charges", "method": {"name": "r²SCAN+rVV10, with Bader's analysis of the density", "program": "our DFT code", "known_error": "In our tests on over 100 crystals, our DFT code's and VASP's mean charges of an element differed by 0.01 e in the median, and by about 0.3 e at most, in perchlorates, where our DFT code's match a calculation with all the electrons."}, "notes": ["A Bader charge is not an oxidation state: in a salt it's usually smaller, and in an alloy it also counts how the atoms share the space.", "Our own script averages the atoms' charges, and gives any maximum of the density on a bond between two like atoms of a non-metal or metalloid to those atoms.", "Electrons between the atoms, as in an electride, count as an atom's unless the density has a maximum there.", "The values leave out spin–orbit coupling."], "caution": "The crystal's structure or ground state is in some doubt; see the notes after the results.", "structure": {"cell": {"a": 9.559, "c": 9.58}, "sites": [["Ca", "8g", 0.0733, 0.18, 0.302], ["Ca", "8g", 0.074, 0.3265, 0.9534], ["Bi", "2a", 0, 0, 0], ["Bi", "8g", 0.1238, 0.2509, 0.6277], ["Sb", "2c", 0, 0.5, 0.25]], "relaxed_in": "r²SCAN+rVV10", "starting_structure": "a calculated one from the Alexandria database"}, "values": {"mean_charges_e": {"Ca": 1.37, "Bi": -1.8, "Sb": -1.95}, "mean_basin_volumes_Å3": {"Ca": 15.7, "Bi": 52.2, "Sb": 50.9}}, "ground_state": {"method": "r²SCAN+rVV10", "program": "our DFT code", "energy_above_hull_meV_per_atom": 5, "magnetic_order": "none"}, "notes_on_the_results": {"notes": ["The remaining notes are on the crystal's structure and ground state.", "The ground state's Fermi level lies about 0.7 eV below a gap of about 1.3 eV, with 2 holes between them for every 14 atoms.", "Spin–orbit coupling takes the ground state's density of states at the Fermi level from 0.68 to 0.39 per eV per atom. So large a change may come from a sharp peak, and is then unreliable."]}, "run_times": {"this_property": ["Our DFT code, r²SCAN+rVV10 single point with Bader charges (14 atoms, 6×6×6 k-mesh): 25 s on 16 vCPUs (AMD EPYC)."]}}